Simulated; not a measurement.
{"formula": "WFe4Rh", "space_group": "F-43m", "property": "magnetic ground state among collinear orders", "method": {"name": "r²SCAN", "program": "dft", "known_error": "On metals of V to Ni other than oxides and halides in our tests, it told rightly whether a magnet has a net moment or is an antiferromagnet in 82 of 96, made strong magnets' net moments 14% too large on average, and gave moments to 13 of 22 that have no magnetic order. Its competing phases and elements may have used any of our builds. Put on one zero, their energies agreed within 0.13 meV per atom in nine of ten, but about one magnetic run in fifty ended in another state."}, "notes": ["The moments are spins alone, and a site's is that within a sphere whose radius is about 0.4 of its atom's shortest bond.", "The values with spin–orbit coupling rest on a further run, with no atom moved and the spins started along c. All the others leave it out.", "Moments that are too large can reverse the polarisation's sign, as they do in iron.", "r²SCAN puts the magnetic metals Cr, Fe and Co too low in energy beside many of their compounds, so one that has been made can seem unstable, most of all where that element is among its competing phases.", "In our tests r²SCAN made most magnetic metals' net moments too large, a few by over half. A weak moment can be several times too large, and even a large one may not be real.", "The magnetic orders were compared without spin–orbit coupling, which is strong on W, and can change which is lowest."], "caution": "Some of these results are doubtful; see the notes after them.", "structure": {"cell": {"a": 6.691}, "sites": [["W", "4a", 0, 0, 0], ["Fe", "16e", 0.6256, 0.6256, 0.6256], ["Rh", "4c", 0.25, 0.25, 0.25]], "relaxed_in": "r²SCAN", "starting_structure": "a calculated one from the Alexandria database"}, "values": {"magnetic_order": "ferrimagnetic", "kind_of_order_is_decided_in_this_method": true, "net_moment_μB_per_formula_unit": 9.16, "magnetisation_T": 1.43, "site_moments_μB": {"W": -0.79, "Fe": 2.51, "Rh": 0.47}, "spin_polarisation_at_fermi_level_percent": -30, "with_spin_orbit": {"sizes_of_spin_moments_μB": {"W": 0.78, "Fe": 2.5, "Rh": 0.46}, "net_spin_moment_μB_per_formula_unit": 9.12}, "without_it_on_the_same_k_points": {"sizes_of_spin_moments_μB": {"W": 0.8, "Fe": 2.5, "Rh": 0.46}, "net_spin_moment_μB_per_formula_unit": 9.09}, "list_of_orders": [{"order": "parallel spins on Fe with W opposed", "energy_meV_per_magnetic_atom": 0}, {"order": "spins opposed in none of the Fe–Fe pairs at 2.35 Å and half at 2.38 Å", "energy_meV_per_magnetic_atom": 131}, {"order": "spins opposed in half of the Fe–Fe pairs at 2.35 Å and none at 2.38 Å", "energy_meV_per_magnetic_atom": 172}, {"order": "spins opposed in none of the Fe–Fe pairs at 2.35 Å and 2/3 at 2.38 Å", "energy_meV_per_magnetic_atom": 184}]}, "ground_state": {"method": "r²SCAN", "program": "dft", "energy_above_hull_meV_per_atom": 179}, "notes_on_the_results": {"notes": ["By their coarse meshes of k-points, the list's energies can be several meV off.", "The polarisation is averaged over about 0.1 eV, and is negative since it favours the minority spin.", "This is the lowest state found from nine collinear starts. The list's distances and energies, per Fe, are from rougher runs with fewer k-points, on the structure relaxed from parallel spins. With the two compared states relaxed and with the full k-points, the best other state whose large spins aren't parallel lies 122 meV per Fe higher. The list leaves out further states, from +216 up."]}}